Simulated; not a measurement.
{"formula": "MgMn3(P2O7)2", "space_group": "P2_1/c", "property": "electric field gradients and quadrupole couplings", "method": {"name": "r²SCAN+U (U = 1.7 eV on Mn)", "program": "dft", "known_error": "In our tests on 74 crystals, none a known magnet or with a U, 83 quadrupole couplings lay typically 10% from the measured ones, but small ones can be far off, and in four salts with nearly degenerate d orbitals Fe's Mössbauer splittings were mostly 1.6 to 3 times too large."}, "notes": ["The gradients are for atoms at rest. Vzz is the tensor's principal value of largest size. A coupling is the size of eQVzz/h, for the isotope's tabulated quadrupole moment Q (Stone, IAEA, INDC(NDS)-0833, 2021). A site's number counts its element's sites in the structure's order.", "The gradients are those of the magnetic state, whose order, uneven filling of the orbitals or slight distortion can give a site a gradient or an asymmetry that the structure's symmetry forbids. Where it makes a site's atoms differ, the largest is given. An NQR line leaves out the hyperfine field of that order, which would split it.", "The remaining notes are on the crystal's structure and ground state.", "In our tests on oxides of divalent Mn or Ni, the gap in r²SCAN with a U was mostly too narrow, by up to 1.8 eV.", "r²SCAN+U can choose the wrong magnetic order, or give one to a crystal that really has none."], "caution": "The crystal's structure or ground state is in some doubt; see the notes after the results.", "structure": {"cell": {"a": 7.426, "b": 7.406, "c": 9.84, "beta": 113.52}, "sites": [["Mg", "2a", 0, 0, 0], ["Mn", "2b", 0.5, 0, 0], ["Mn", "4e", 0.3105, 0.1231, 0.4784], ["P", "4e", 0.0882, 0.1001, 0.6973], ["P", "4e", 0.3553, 0.7039, 0.1824], ["O", "4e", 0.1204, 0.5599, 0.8279], ["O", "4e", 0.1222, 0.2497, 0.6047], ["O", "4e", 0.1619, 0.5838, 0.1484], ["O", "4e", 0.2132, 0.1214, 0.8651], ["O", "4e", 0.2817, 0.6198, 0.6002], ["O", "4e", 0.4744, 0.5978, 0.1148], ["O", "4e", 0.4593, 0.7144, 0.3501]], "relaxed_in": "r²SCAN+U (U = 1.7 eV on Mn)", "starting_structure": "a calculated one from the Materials Project"}, "values": {"sites": {"Mg": {"Vzz_1e21_V_per_m2": 3.09, "asymmetry": 0.17, "isotope": "25Mg", "quadrupole_coupling_size_MHz": 14.9, "highest_NQR_line_MHz": 4.44}, "Mn1": {"Vzz_1e21_V_per_m2": 6.14, "asymmetry": 0.75, "Vzz_axis": "at 85° to its shortest bond (to O)", "isotope": "55Mn", "quadrupole_coupling_size_MHz": 49.0, "highest_NQR_line_MHz": 13.5}, "Mn2": {"Vzz_1e21_V_per_m2": 3.48, "asymmetry": 0.28, "Vzz_axis": "at 89° to its shortest bond (to O)", "isotope": "55Mn", "quadrupole_coupling_size_MHz": 27.8, "highest_NQR_line_MHz": 8.2}, "P1": {"Vzz_1e21_V_per_m2": 6.65, "asymmetry": 0.47}, "P2": {"Vzz_1e21_V_per_m2": 6.43, "asymmetry": 0.23}, "O1": {"Vzz_1e21_V_per_m2": 8.15, "asymmetry": 0.33, "isotope": "17O", "quadrupole_coupling_size_MHz": 5.05, "highest_NQR_line_MHz": 1.48}, "O2": {"Vzz_1e21_V_per_m2": 9.02, "asymmetry": 0.61, "isotope": "17O", "quadrupole_coupling_size_MHz": 5.58, "highest_NQR_line_MHz": 1.58}, "O3": {"Vzz_1e21_V_per_m2": 13.8, "asymmetry": 0.24, "isotope": "17O", "quadrupole_coupling_size_MHz": 8.54, "highest_NQR_line_MHz": 2.54}, "O4": {"Vzz_1e21_V_per_m2": 8.41, "asymmetry": 0.21, "isotope": "17O", "quadrupole_coupling_size_MHz": 5.2, "highest_NQR_line_MHz": 1.55}, "O5": {"Vzz_1e21_V_per_m2": 8.89, "asymmetry": 0.69, "isotope": "17O", "quadrupole_coupling_size_MHz": 5.51, "highest_NQR_line_MHz": 1.53}, "O6": {"Vzz_1e21_V_per_m2": 8.87, "asymmetry": 0.68, "isotope": "17O", "quadrupole_coupling_size_MHz": 5.49, "highest_NQR_line_MHz": 1.53}, "O7": {"Vzz_1e21_V_per_m2": 9.85, "asymmetry": 0.57, "isotope": "17O", "quadrupole_coupling_size_MHz": 6.1, "highest_NQR_line_MHz": 1.73}}}, "ground_state": {"method": "r²SCAN+U", "program": "dft", "energy_above_hull_meV_per_atom": 59, "magnetic_order": "ferrimagnetic", "kind_of_order_is_decided_in_this_method": false}, "notes_on_the_results": {"notes": ["By Löwdin's projections, Mn1's d orbitals hold 5.20 electrons, and dxy + dx²−y² − (dxz + dyz)/2 − dz² is +0.03, with z along the axis of Vzz; Mn2's d orbitals hold 5.20 electrons, and dxy + dx²−y² − (dxz + dyz)/2 − dz² is +0.02, with z along the axis of Vzz. These counts move charge from anions to cations, so they compare only between sites with like neighbours, and to about 0.03 electron. A positive imbalance makes Vzz more positive, but uneven p orbitals, which aren't counted, often outweigh it.", "The remaining notes are on the crystal's structure and ground state.", "The magnetic order is undecided, since the lowest states are too close to rank with confidence.", "The gap depends on the order: in r²SCAN+U and on the same k-points, another state, with opposed spins and no net moment, has a gap that is 0.06 eV wider."]}, "run_times": {"this_property": ["r²SCAN+U single point with electric field gradients (44 atoms, 80 k-points, spin-polarised): 2.3 min on 16 vCPUs (Intel Xeon).", "r²SCAN+U single point (44 atoms, 80 k-points, spin-polarised): 2.0 min on 16 vCPUs (Intel Xeon).", "Together these used 70 vCPU-minutes."]}}